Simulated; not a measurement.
{"formula": "ZnInGaO4", "crystal": "ordered InGaZnO4", "space_group": "R3m", "property": "how much a point defect lowers the lattice thermal conductivity", "of": {"defect": "Pt on Ga's site", "site": "3a (0, 0, 0.4313)", "charge": -1, "unpaired_electrons": 0, "guest's_distance_from_that_site_in_r²SCAN_Å": 0.51, "masses_amu": {"Pt": 195.1, "Ga": 69.7}, "1e20_per_cm3_as_percent_of_the_atoms": 0.12}, "series": ["Defects on Ga's site in ordered InGaZnO4, at a charge of −1, as scatterers of heat", "Pt on Ga's site in ordered InGaZnO4, at each charge, as a scatterer of heat", "Pt on Ga's site in different crystals, at a charge of −1, as a scatterer of heat"], "method": {"programs": "VASP 6.6.1 for the forces, phono3py 4.13 for three-phonon scattering and the Boltzmann equation, FourPhonon 1.3 for four-phonon scattering, and our own scripts for the sum over the three lowest branches, isotope scattering (by Tamura's formula), relaxations, force constants and T-matrix", "steps": ["The defect's spin and starting structure were taken from a separate search of ours in VASP, among several structures. By that search's energies in r²SCAN, set against HSE06's band edges, this is its stable charge for Fermi levels from 2.14 to 3.03 eV above the valence-band top, in a gap of 3.03 eV.", "It was relaxed in r²SCAN in supercells of 63 and 175 sites, and from r²SCAN's structure in HSE06 and in PBEsol in 63, each at that method's own lattice constants, in a uniform background charge. Its distances and stretching constants are given for the large supercell in r²SCAN, and for the small one in the other two.", "In each of those, force constants were calculated for the guest and its first neighbours, and for any far-moved or spin-bearing atoms and their neighbours, by moves of ±0.02 Å, with symmetry used for equivalent atoms. In r²SCAN's small supercell that was done for the nearest 15 atoms, out to about the second neighbours, and every method takes the outer ones' part from there. HSE06 and PBEsol take the change from the small supercell to the large one from r²SCAN. Further out, to about 9 Å, the change in the force constants comes from the defect's strain and the pure crystal's third-order constants.", "Each phonon's rate of scattering is the T-matrix's, which holds to all orders for one defect in an endless crystal (after Mingo and others, 2010). It's averaged over the defect's orientations, multiplied by the concentration, and added to the phonon's other rates. A rate that is given for a frequency is a weighted mean over the phonons within about 12% of it, each scaled to it as the fourth power (or within about 20% and as the square, for the pure crystal's). So near a sharp resonance it can be far from the rate at that very frequency. Mass and bonds interfere, so their separate parts don't add up to the whole. A resonance here is a frequency at which one scattering channel's phase shift rises through an odd multiple of π/2, where that channel scatters as strongly as it can. It may be sharp or very broad, and is counted only if the shift goes on by at least 0.1π before it falls back. The shifts are found with the crystal's spectrum smoothed over about 0.2% of its highest frequency, so a resonance that needs a sharper feature of that spectrum, such as a flat band's edge, isn't counted. In 200 tests on coarser grids of frequencies and wavevectors, 96% gave the same result within 3%. In the others the lowest resonance moved by up to 60%, or was found on only one grid.", "The pure crystal was relaxed in each method, at 0 K and with no thermal expansion. HSE06's was relaxed in r²SCAN with the hybrid's change in the forces and stress added, as found in a supercell of 63 atoms.", "Its harmonic force constants come from moving each atom by ±0.02 Å, in r²SCAN in a supercell of 224 atoms. HSE06's and PBEsol's are those, plus the method's own difference from r²SCAN in 63 atoms. Each supercell has one k-point, away from Γ, and a cutoff of 420 eV. The dipoles' long-range part has VASP's Born charges in PBEsol, and the electronic permittivity in r²SCAN from our DFT code. It's multiplied by 1.07 in HSE06 and 0.89 in PBEsol, as fitted to their distant force constants.", "Its third- and fourth-order constants were fitted to the forces in small, randomly shaken supercells, in r²SCAN and in PBEsol. HSE06 has no fit of its own. It takes r²SCAN's, with the third order multiplied by 0.97, the ratio of the two methods' cubic forces in one shaken supercell.", "The conductivity is the lattice's alone, with three-phonon, four-phonon and natural isotope scattering, and is a mean over directions unless one is named. Relaxation times were summed over a mesh of 4,761 wavevectors, except in the three lowest branches, which our own script summed over 6,000 distinct ones that crowd towards Γ. There the three- and four-phonon rates are interpolated, with the three-phonon ones near Γ calculated on meshes two and four times as fine. For longer waves than were calculated, both are taken to fall as the square of the frequency. What the full solution of the Boltzmann equation adds to the relaxation times' result was taken from a mesh of 729 wavevectors, and the tunnelling between branches was added."], "known_error": "This method missed our pass mark against measurements at 300 K. For 11 impurities that give few free carriers, r²SCAN's added thermal resistivity is typically off by a factor of 1.6, either way, where the mark was 1.5. The worst three are off by 2.5 to 3, and the conductivity itself typically by 22%. Of 21 pairs of their samples that differ clearly, 15 are in the right order. A twelfth impurity gave no result. No oxide is in that check. It's much worse for dopants that give free carriers. For five in Si, 3C-SiC and GaN, the measured added resistivity is typically four times r²SCAN's, and can be far more, probably because the carriers' own scattering is left out. So these values aren't those of a crystal with that many free carriers. The change in the force constants is cut off beyond the nearest atoms, in every method alike. Against r²SCAN's own forces for a frozen sound wave, on ten dopants, that put the bonds' part of the scattering off by about 10% in the middle of the acoustic band, and by a typical factor of 1.5 (2.7 at worst) at the lowest frequencies tested, either way. Against published calculations of 12 defects, r²SCAN's added resistivity is within 40% for nine. For three shallow dopants it's about two to four times smaller than theirs, which we haven't explained."}, "results": {"r²SCAN": {"mean_conductivity_at_300_K_without_free_carriers_W_per_m_K": {"pure": 24.6, "1e17 per cm³": 24.6, "1e18 per cm³": 24.5, "1e19 per cm³": 23.2, "1e20 per cm³": 17.5, "1e21 per cm³": 9.34}, "defects_per_cm3_that_lower_it_by": {"a tenth": 1.9e+19, "half": 4.1e+20}, "with_1e20_defects_per_cm3": {"fall_at_300_K_percent": 29, "added_thermal_resistivity_at_300_K_m_K_per_kW": 16, "conductivity_at_300_K_with_part_of_the_scattering_W_per_m_K": {"the change of mass alone": 21.0, "the change of the bonds alone": 20.1}, "other_conductivities_W_per_m_K": {"across c, at 300 K": {"pure": 27.8, "with_defects": 19.0}, "along c, at 300 K": {"pure": 18.2, "with_defects": 14.6}, "at 200 K": {"pure": 43.5, "with_defects": 27.1}, "at 400 K": {"pure": 17.2, "with_defects": 13.2}, "at 600 K": {"pure": 10.6, "with_defects": 8.83}, "with boundaries that limit free paths to 20 nm, at 300 K": {"pure": 5.76, "with_defects": 4.5}, "with boundaries that limit free paths to 100 nm, at 300 K": {"pure": 10.4, "with_defects": 7.07}, "with boundaries that limit free paths to 1000 nm, at 300 K": {"pure": 17.0, "with_defects": 11.0}}, "below_which_half_of_the_heat_is_carried_by_relaxation_times_at_300_K": {"frequency_THz": {"pure": 1.7}, "free_path_nm": {"pure": 180}}, "mean_scattering_rates_of_phonons_at_300_K_per_ns": {"0.5 THz": {"by_the_defects": 0.058, "by_their_mass_alone": 0.02, "by_their_bonds_alone": 0.035, "in_the_pure_crystal": 1.8}, "1 THz": {"by_the_defects": 1.2, "by_their_mass_alone": 0.36, "by_their_bonds_alone": 0.63, "in_the_pure_crystal": 8.0}, "1.5 THz": {"by_the_defects": 9.2, "by_their_mass_alone": 2.6, "by_their_bonds_alone": 3.9, "in_the_pure_crystal": 21}, "2 THz": {"by_the_defects": 63, "by_their_mass_alone": 9.2, "by_their_bonds_alone": 20, "in_the_pure_crystal": 37}, "3 THz": {"by_the_defects": 81, "by_their_mass_alone": 19, "by_their_bonds_alone": 59, "in_the_pure_crystal": 130}, "4 THz": {"by_the_defects": 91, "by_their_mass_alone": 43, "by_their_bonds_alone": 57, "in_the_pure_crystal": 170}}}, "lowest_resonance": {"frequency_THz": 2.2}, "the_guest's_neighbours": [{"to": "2 O", "distance_Å": 2.02, "stretching_constant_eV_per_Å2": 13.3}, {"to": "2 O", "distance_Å": 2.04, "stretching_constant_eV_per_Å2": 10.7}, {"to": "1 O", "distance_Å": 2.61, "stretching_constant_eV_per_Å2": 1.3}], "Ga's_neighbours_in_the_pure_crystal": [{"to": "3 O", "distance_Å": 1.92, "stretching_constant_eV_per_Å2": 7.7}, {"to": "1 O", "distance_Å": 1.95, "stretching_constant_eV_per_Å2": 5.6}, {"to": "1 O", "distance_Å": 1.97, "stretching_constant_eV_per_Å2": 5.3}], "principal_stiffnesses_against_moving_that_atom_alone_eV_per_Å2": {"Pt": [11.0, 30.3, 33.9], "Ga in the pure crystal": [17.6, 20.7, 20.7]}}, "HSE06": {"mean_conductivity_at_300_K_without_free_carriers_W_per_m_K": {"pure": 25.5, "1e17 per cm³": 25.5, "1e18 per cm³": 25.3, "1e19 per cm³": 24.1, "1e20 per cm³": 18.6, "1e21 per cm³": 10.2}, "defects_per_cm3_that_lower_it_by": {"a tenth": 2.2e+19, "half": 4.8e+20}, "with_1e20_defects_per_cm3": {"fall_at_300_K_percent": 27, "added_thermal_resistivity_at_300_K_m_K_per_kW": 14, "conductivity_at_300_K_with_part_of_the_scattering_W_per_m_K": {"the change of mass alone": 21.6, "the change of the bonds alone": 21.5}, "other_conductivities_W_per_m_K": {"across c, at 300 K": {"pure": 28.7, "with_defects": 20.1}, "along c, at 300 K": {"pure": 19.1, "with_defects": 15.6}, "at 200 K": {"pure": 44.8, "with_defects": 28.8}, "at 400 K": {"pure": 17.8, "with_defects": 13.9}, "at 600 K": {"pure": 11.0, "with_defects": 9.29}, "with boundaries that limit free paths to 20 nm, at 300 K": {"pure": 5.88, "with_defects": 4.65}, "with boundaries that limit free paths to 100 nm, at 300 K": {"pure": 10.7, "with_defects": 7.41}, "with boundaries that limit free paths to 1000 nm, at 300 K": {"pure": 17.4, "with_defects": 11.6}}, "below_which_half_of_the_heat_is_carried_by_relaxation_times_at_300_K": {"frequency_THz": {"pure": 1.7}, "free_path_nm": {"pure": 180}}, "mean_scattering_rates_of_phonons_at_300_K_per_ns": {"0.5 THz": {"by_the_defects": 0.044, "by_their_mass_alone": 0.019, "by_their_bonds_alone": 0.023, "in_the_pure_crystal": 1.7}, "1 THz": {"by_the_defects": 0.86, "by_their_mass_alone": 0.34, "by_their_bonds_alone": 0.4, "in_the_pure_crystal": 8.2}, "1.5 THz": {"by_the_defects": 6.2, "by_their_mass_alone": 2.4, "by_their_bonds_alone": 2.3, "in_the_pure_crystal": 20}, "2 THz": {"by_the_defects": 31, "by_their_mass_alone": 8.5, "by_their_bonds_alone": 9.1, "in_the_pure_crystal": 35}, "3 THz": {"by_the_defects": 74, "by_their_mass_alone": 17, "by_their_bonds_alone": 50, "in_the_pure_crystal": 120}, "4 THz": {"by_the_defects": 89, "by_their_mass_alone": 45, "by_their_bonds_alone": 50, "in_the_pure_crystal": 170}}}, "lowest_resonance": {"frequency_THz": 2.5}, "the_guest's_neighbours": [{"to": "2 O", "distance_Å": 2.0, "stretching_constant_eV_per_Å2": 14.3}, {"to": "2 O", "distance_Å": 2.03, "stretching_constant_eV_per_Å2": 11.3}, {"to": "1 O", "distance_Å": 2.61, "stretching_constant_eV_per_Å2": 1.3}], "Ga's_neighbours_in_the_pure_crystal": [{"to": "3 O", "distance_Å": 1.91, "stretching_constant_eV_per_Å2": 7.0}, {"to": "2 O", "distance_Å": 1.96, "stretching_constant_eV_per_Å2": 4.8}], "principal_stiffnesses_against_moving_that_atom_alone_eV_per_Å2": {"Pt": [11.0, 32.0, 35.0], "Ga in the pure crystal": [17.0, 20.2, 20.2]}}, "PBEsol": {"mean_conductivity_at_300_K_without_free_carriers_W_per_m_K": {"pure": 23.3, "1e17 per cm³": 23.3, "1e18 per cm³": 23.2, "1e19 per cm³": 22.0, "1e20 per cm³": 16.7, "1e21 per cm³": 8.93}, "defects_per_cm3_that_lower_it_by": {"a tenth": 2e+19, "half": 4.3e+20}, "with_1e20_defects_per_cm3": {"fall_at_300_K_percent": 28, "added_thermal_resistivity_at_300_K_m_K_per_kW": 17, "conductivity_at_300_K_with_part_of_the_scattering_W_per_m_K": {"the change of mass alone": 20.0, "the change of the bonds alone": 18.9}, "other_conductivities_W_per_m_K": {"across c, at 300 K": {"pure": 26.2, "with_defects": 18.0}, "along c, at 300 K": {"pure": 17.5, "with_defects": 14.1}, "at 200 K": {"pure": 41.0, "with_defects": 25.7}, "at 400 K": {"pure": 16.3, "with_defects": 12.6}, "at 600 K": {"pure": 10.2, "with_defects": 8.5}, "with boundaries that limit free paths to 20 nm, at 300 K": {"pure": 5.48, "with_defects": 4.29}, "with boundaries that limit free paths to 100 nm, at 300 K": {"pure": 9.81, "with_defects": 6.73}, "with boundaries that limit free paths to 1000 nm, at 300 K": {"pure": 16.0, "with_defects": 10.5}}, "below_which_half_of_the_heat_is_carried_by_relaxation_times_at_300_K": {"frequency_THz": {"pure": 1.6}, "free_path_nm": {"pure": 190}}, "mean_scattering_rates_of_phonons_at_300_K_per_ns": {"0.5 THz": {"by_the_defects": 0.066, "by_their_mass_alone": 0.022, "by_their_bonds_alone": 0.041, "in_the_pure_crystal": 1.9}, "1 THz": {"by_the_defects": 1.3, "by_their_mass_alone": 0.4, "by_their_bonds_alone": 0.76, "in_the_pure_crystal": 8.4}, "1.5 THz": {"by_the_defects": 11, "by_their_mass_alone": 2.8, "by_their_bonds_alone": 5.1, "in_the_pure_crystal": 22}, "2 THz": {"by_the_defects": 79, "by_their_mass_alone": 11, "by_their_bonds_alone": 42, "in_the_pure_crystal": 40}, "3 THz": {"by_the_defects": 89, "by_their_mass_alone": 29, "by_their_bonds_alone": 58, "in_the_pure_crystal": 120}, "4 THz": {"by_the_defects": 83, "by_their_mass_alone": 36, "by_their_bonds_alone": 59, "in_the_pure_crystal": 190}}}, "lowest_resonance": {"frequency_THz": 2.1}, "the_guest's_neighbours": [{"to": "2 O", "distance_Å": 1.99, "stretching_constant_eV_per_Å2": 14.8}, {"to": "1 O", "distance_Å": 2.02, "stretching_constant_eV_per_Å2": 11.3}, {"to": "1 O", "distance_Å": 2.04, "stretching_constant_eV_per_Å2": 11.0}, {"to": "1 O", "distance_Å": 2.58, "stretching_constant_eV_per_Å2": 1.1}], "Ga's_neighbours_in_the_pure_crystal": [{"to": "3 O", "distance_Å": 1.91, "stretching_constant_eV_per_Å2": 6.9}, {"to": "1 O", "distance_Å": 1.96, "stretching_constant_eV_per_Å2": 5.1}, {"to": "1 O", "distance_Å": 1.97, "stretching_constant_eV_per_Å2": 4.8}], "principal_stiffnesses_against_moving_that_atom_alone_eV_per_Å2": {"Pt": [10.6, 31.2, 35.5], "Ga in the pure crystal": [16.3, 19.0, 19.0]}}}, "agreement": "At 300 K, 1e20 of these defects per cm³ lower the mean conductivity by 29% in r²SCAN, 27% in HSE06 and 28% in PBEsol. So the methods agree closely on the added resistivity, whose largest value is 1.18 times the smallest. Beside that of the Ga that it replaces, the guest's mean stiffness is 28% higher in r²SCAN, 36% higher in HSE06 and 42% higher in PBEsol. In every method the changes of mass and of the bonds scatter about equally. The lowest resonance is at 2.2 THz in r²SCAN, 2.5 THz in HSE06 and 2.1 THz in PBEsol.", "structure": {"host": {"cell_in_Å": {"r²SCAN": {"a": 3.317, "c": 25.809}, "HSE06": {"a": 3.313, "c": 25.837}, "PBEsol": {"a": 3.317, "c": 25.791}}, "sites_in_r²SCAN": [["Zn", "3a", 0.0, 0.0, -0.0004], ["In", "3a", 0.0, 0.0, 0.2153], ["Ga", "3a", 0.0, 0.0, 0.4313], ["O", "3a", 0.0, 0.0, 0.0973], ["O", "3a", 0.0, 0.0, 0.3548], ["O", "3a", 0.0, 0.0, 0.507], ["O", "3a", 0.0, 0.0, 0.9232]], "starting_structure": "a calculated one from the Materials Project"}, "the_guest's_place_in_r²SCAN_as_fractions_of_the_cell": [0.088, 0.911, 0.43], "nearby_atoms_in_r²SCAN_in_Å_from_the_guest_with_x_along_a_and_y_in_the_plane_of_a_and_b": [["Pt", 0.0, 0.0, 0.0], ["O", -0.57, -1.94, -0.04], ["O", 1.39, 1.46, -0.04], ["O", -0.29, 0.17, 2.01], ["O", -0.25, 0.15, -2.02], ["O", -2.25, 1.3, -0.1], ["Ga", 1.22, -2.58, 0.02], ["Ga", 2.84, 0.24, 0.02], ["Zn", -0.47, -1.77, -2.5], ["Zn", 1.3, 1.3, -2.5], ["Zn", -2.02, 1.17, -2.34], ["O", 2.93, -1.69, 0.03], ["Ga", 1.22, 3.27, 0.02], ["Ga", -2.22, -2.69, 0.02], ["O", 1.24, -2.64, -1.95], ["O", 1.23, -2.63, 1.98], ["O", 2.91, 0.24, -1.95], ["O", 2.89, 0.25, 1.98]]}, "notes": {"on all the methods": ["These values are for this defect alone, spread at random, with no clusters or precipitates. The higher concentrations may be far more than the crystal can dissolve.", "A charged defect comes with free carriers or with other defects that balance its charge, and their own scattering is left out, as is any heat that carriers conduct. For a shallow dopant, the free carriers can scatter more than the dopant does.", "The charge's pull on the ions is included only within the supercell. In 16 tests in r²SCAN, carrying it on to 11 Å by Coulomb's law typically raised the added resistivity by about 10% (from −4 to +21%), so it's probably a little low here, unless other charges screen that pull. The rates at the lowest frequencies typically rose by half, and at most nearly threefold, while some others fell. In 56 more tests it moved the lowest resonance by over 10% in about a tenth, and at most by a factor of two.", "In r²SCAN the guest has moved 0.5 Å off the site of the Ga that it replaces, so it isn't a plain substitution.", "In r²SCAN the defect has less symmetry in the small supercell than in the large one. So where HSE06 and PBEsol split neighbours or stiffnesses that are alike in r²SCAN, that's probably their small supercell's doing.", "Spin–orbit coupling is left out.", "In r²SCAN, the added resistivity at 1e20 per cm³ changes by 0.16% without the finest mesh of wavevectors, by relaxation times, and by 4.1% if the second neighbours' own force constants come from the strain alone.", "The real material's atoms are disordered, which scatters phonons strongly. This ordered model conducts much better, so a defect lowers its conductivity by a larger share.", "The pure crystal's own force constants and scattering rates were calculated once beforehand, in 1,491 core-hours, which the runs below leave out.", "VASP prints its BRMIX warning once in a charged cell's first, rough run, since that starts from neutral atoms' density. That one is harmless."]}, "run_times": ["r²SCAN relaxation in VASP (63 atoms): 841 s on 16 vCPUs (AMD EPYC).", "r²SCAN force constants in VASP, 3 runs (63 atoms): 2,260 to 2,932 s each on 16 vCPUs (AMD EPYC, Intel Xeon).", "the change in the force constants, and the supercell's stability, 4 runs: 2 s each on 4 vCPUs (AMD EPYC, Intel Xeon).", "r²SCAN relaxation in VASP, 2 runs (175 atoms): 1,124 to 2,012 s each on 32 vCPUs (AMD EPYC).", "r²SCAN force constants in VASP, 5 runs (175 atoms): 1,783 to 4,026 s each on 32 vCPUs (AMD EPYC, Intel Xeon).", "the T-matrix, and the Boltzmann equation in phono3py, 3 runs: 253 to 311 s each on 16 vCPUs (AMD EPYC, Intel Xeon).", "the scattering's phase shifts, for any resonances, 3 runs: 72 to 77 s each on 16 vCPUs (Intel Xeon).", "HSE06 relaxation in VASP (63 atoms): 1,424 s on 16 vCPUs (AMD EPYC).", "HSE06 force constants in VASP, 6 runs (63 atoms): 1,720 to 3,002 s each on 16 vCPUs (AMD EPYC, Intel Xeon).", "PBEsol relaxation in VASP (63 atoms): 216 s on 16 vCPUs (AMD EPYC).", "PBEsol force constants in VASP (63 atoms): 2,254 s on 16 vCPUs (AMD EPYC)."]}